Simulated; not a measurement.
{"formula": "RhF3", "space_group": "R-3c", "property": "infrared spectrum", "method": {"name": "r²SCAN, from the harmonic vibrations at Γ and the Born charges", "program": "dft", "known_error": "In our tests of r²SCAN on 200 measured infrared and Raman lines of 41 crystals, half of the frequencies were within 1.6% and nine in ten within 7%, soft ones worst, but no intensity was compared with a measurement."}, "notes": ["By symmetry, the optical modes are A1g + 3Eg, seen in Raman spectra alone; 2A2u + 4Eu, seen in infrared spectra alone; and 2A1u + 2A2g, seen in neither.", "The lines are at their harmonic, transverse frequencies. Stability away from Γ wasn't calculated. Intensities are areas, averaged over directions and for a mole of the formula as it's written. A relative one has the largest as 100, and is null where symmetry forbids the line. Brackets give the direction of the field that is absorbed. Only the main shares of the kinetic energy are given. A line with no motion named may still stretch bonds.", "The remaining notes are on the crystal's structure and ground state.", "In our tests on compounds of Rh, Ir, Pd, Pt or Au with oxygen or a halogen, the gap in r²SCAN was typically 30 to 50% narrower than HSE06's, which may itself be too wide."], "values": {"infrared_active_lines": 6, "strongest_line_cm-1": 553, "its_intensity_km_per_mol": 643, "total_intensity_km_per_mol": 1050, "highest_polar_longitudinal_frequency_cm-1": 610, "lines": [{"frequency_cm-1": 180, "symmetry": "Eg", "relative_intensity": null, "raman_active": true, "kinetic_energy": "F 100%"}, {"frequency_cm-1": 218, "symmetry": "Eu (⊥ c)", "relative_intensity": 0, "raman_active": false, "kinetic_energy": "F 96%"}, {"frequency_cm-1": 234, "symmetry": "A2u (∥ c)", "relative_intensity": 0, "raman_active": false, "kinetic_energy": "F 84%, Rh 16%"}, {"frequency_cm-1": 246, "symmetry": "A2g", "relative_intensity": null, "raman_active": false, "kinetic_energy": "F 100%"}, {"frequency_cm-1": 253, "symmetry": "Eu (⊥ c)", "relative_intensity": 0, "raman_active": false, "kinetic_energy": "Rh 85%, F 15%"}, {"frequency_cm-1": 273, "symmetry": "A1u", "relative_intensity": null, "raman_active": false, "kinetic_energy": "Rh 80%, F 20%"}, {"frequency_cm-1": 329, "symmetry": "A1g", "relative_intensity": null, "raman_active": true, "kinetic_energy": "F 100%"}, {"frequency_cm-1": 357, "symmetry": "Eg", "relative_intensity": null, "raman_active": true, "kinetic_energy": "F 100%"}, {"frequency_cm-1": 449, "symmetry": "A1u", "relative_intensity": null, "raman_active": false, "kinetic_energy": "F 80%, Rh 20%"}, {"frequency_cm-1": 463, "symmetry": "Eu (⊥ c)", "relative_intensity": 2, "raman_active": false, "kinetic_energy": "F 78%, Rh 22%"}, {"frequency_cm-1": 543, "symmetry": "A2u (∥ c)", "relative_intensity": 61, "raman_active": false, "kinetic_energy": "F 81%, Rh 19%", "motion": "stretches Rh–F"}, {"frequency_cm-1": 551, "symmetry": "A2g", "relative_intensity": null, "raman_active": false, "kinetic_energy": "F 100%", "motion": "stretches Rh–F"}, {"frequency_cm-1": 553, "symmetry": "Eu (⊥ c)", "relative_intensity": 100, "raman_active": false, "kinetic_energy": "F 76%, Rh 24%", "motion": "stretches Rh–F"}, {"frequency_cm-1": 565, "symmetry": "Eg", "relative_intensity": null, "raman_active": true, "kinetic_energy": "F 100%", "motion": "stretches Rh–F"}]}, "structure": {"cell": {"a": 4.884, "c": 13.603}, "sites": [["Rh", "6b", 0, 0, 0], ["F", "18e", 0.3344, 0, 0.25]], "relaxed_in": "r²SCAN", "starting_structure": "a measured one from the Crystallography Open Database"}, "ground_state": {"method": "r²SCAN", "program": "dft", "energy_above_hull_meV_per_atom": 0, "magnetic_order": "none"}, "notes_on_the_results": {"notes": ["The Born charges, as means over directions and each element's atoms, are 2.82 for Rh and −0.94 for F."]}, "run_times": {"this_property": ["r²SCAN DFPT Γ-point phonons, permittivity and Born charges with their ground state (8 atoms, 196 k-points, 196-point k-mesh for the density and further k-points of its own for the field's response): 19 s on 16 vCPUs (AMD EPYC)."]}}